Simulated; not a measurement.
{"series": "Scattering at one chosen face of each conductor, with a thin quenched layer of Si3N4", "what_changes": "the conductor, and with it the face", "about": "These values are gathered from the members' own records, and the series may have further members that aren't given here. A pair of members is compared in the methods that have both. The methods disagree on it if two put it in opposite orders, each by more than any stated margin, and it's otherwise too close to tell if one is within that margin. Signs are counted likewise. A percentage is null where the mean size is within the margin. Agreement between methods doesn't show that they're right.", "quantities": [{"quantity": "drift_lost", "methods_and_checks": ["Plane-wave PAW DFT in the DFT code gave the probabilities with which the face reflects each Bloch state at the Fermi level of a half-infinite crystal into each other one. Boltzmann's equation then gave what that costs a current along the face, with the crystal's own band velocities and one mean free path for all states. Nothing is fitted. Structures were relaxed in r²SCAN (with rVV10 under a sheet), in cells about 1 nm wide, but for steps and ordered layers. A learned potential first relaxed any defects and roughness, and annealed or melted any cover that was laid at random, which may have ordered. All methods share those structures. Faces and their endings were chosen by their geometry, and not by their energies. drift_lost is 0 for a face that keeps every electron's velocity along it, and 1 for a diffuse one, and it passes 1 where electrons are turned back. One minus it is the specularity that gives a thick film the same resistivity under Fuchs' boundary condition on this crystal's own Fermi surface. That isn't the one that the free-electron formula would fit, nor the share that keeps its wavevector. The added resistivity times the thickness is for one such face on a film that is much thicker than the mean free path, and doesn't depend on that path. Both are means over the current's directions in the face, unless one is named. A point defect's cross-section is the rise in drift_lost over the flat bare face's, times the area for each defect. The atoms are frozen. Left out are roughness on scales beyond the cell, any conduction by surface states or by a covering layer itself, collisions while an electron lingers at the face, and a thin film's own quantised bands. This method missed its lab check. The main method differed from 14 measured rises in resistivity of thin single-crystal films, of 6 elemental metals, by a factor of 1.8 on average (all too low), with a guessed roughness or cover and the other face diffuse. In the one magnet it was over fourfold too low. It differed from 12 measured effects of covering or roughening a face by a factor of 2.0 on average, and on differences between one metal's covers did hardly better than predicting none. Nearly all of those measurements are from one laboratory. No compound has a firm check. Earlier calculations of scattering at faces missed too. For adsorbates in eight small cells, a cutoff of 570 eV, a thicker slab and a denser self-consistent mesh each moved drift_lost by at most 1.5%, four times the summed k-points by at most 3% (but one bare face's by 7%), and a deeper and finer relaxation by at most 6%. Cells 1.5 times as wide moved it by at most 3% for four rough faces and by +13% for an oxidised one, and raised four lone adsorbates' cross-sections by 0 to 23%. A smearing of 0.2 eV can itself change a face's reflections. Quantum wave packets, in tight-binding models fitted to DFT, were run on wide unrelaxed films 4 to 10 nm thick, with a lifetime of 15 fs. Their rise over the bulk's resistivity was the following multiple of this model's for the same finite film: 1.07 to 1.4 for rough Cu(111) and Cu(100), 1.4 to 1.6 for rough Rh(111), 1.6 to 2.4 for rough Mo(100), 0.8 to 0.9 for flat Cu(111), 1.2 to 1.3 for flat Rh(111), and 1.6 to 1.9 for flat Mo(100). On flat Cu(100) they gave a rise of 2 to 4%, where this model gives under 0.5%."], "members": [{"member": "Cu(111)", "r²SCAN": 0.92, "PBEsol": 0.926, "LAK": 0.908}, {"member": "Al(111)", "r²SCAN": 0.909, "PBEsol": 0.917, "LAK": 0.908}, {"member": "Co(0001)"}, {"member": "CoAl(110)"}, {"member": "CoSi2(111), ending in Si that lies 0.77 Å above the next layer, of Co", "r²SCAN": 0.811, "PBEsol": 0.818, "LAK": 0.8}, {"member": "CuAl2(110), ending in Al that lies 1.35 Å above the next layer, of Al (cut 1)", "note": "Its two samples' drift_lost differs by 0.13. Its own record has a doubt.", "r²SCAN": 0.754, "PBEsol": 0.753, "LAK": 0.753}, {"member": "Ir(111)", "note": "Its two samples' drift_lost differs by 0.07.", "r²SCAN": 0.807, "PBEsol": 0.813, "LAK": 0.813, "PBEsol+SOC": 0.818}, {"member": "IrAl(110)", "note": "Its two samples' drift_lost differs by 0.10. Its own record has a doubt."}, {"member": "Mo(110)", "r²SCAN": 0.733, "PBEsol": 0.756, "LAK": 0.734}, {"member": "NiAl(110)"}, {"member": "NiSi(010)", "note": "Sample 2 of the layer is at least partly crystalline: in its most ordered slice of 16 heavy atoms, the strongest Bragg peak off the normal is 0.79 of the way from that of random places to a lattice's. Its two samples' drift_lost differs by 0.16.", "r²SCAN": 0.891, "PBEsol": 0.892, "LAK": 0.887}, {"member": "NiSi2(111), ending in Si that lies 0.78 Å above the next layer, of Ni", "r²SCAN": 0.74, "PBEsol": 0.756, "LAK": 0.747}, {"member": "Rh(111)", "note": "Its two samples' drift_lost differs by 0.06.", "r²SCAN": 0.859, "PBEsol": 0.864, "LAK": 0.872}, {"member": "RhAl(110)", "note": "Its two samples' drift_lost differs by 0.08. Its own record has a doubt."}, {"member": "Ru(0001)", "r²SCAN": 0.797, "PBEsol": 0.794, "LAK": 0.796}, {"member": "RuAl(110)", "r²SCAN": 0.761, "PBEsol": 0.772, "LAK": 0.771}, {"member": "TiSi2(001)", "note": "In this cell the flat bare face is reconstructed, with its outermost atoms 0.16 Å rms off the crystal's period. It may differ in another cell or when warm. Its two samples' drift_lost differs by 0.06.", "r²SCAN": 0.806, "PBEsol": 0.805, "LAK": 0.809}]}, {"quantity": "one face's added resistivity times the film's thickness, in µΩ cm nm", "methods_and_checks": ["Plane-wave PAW DFT in the DFT code gave the probabilities with which the face reflects each Bloch state at the Fermi level of a half-infinite crystal into each other one. Boltzmann's equation then gave what that costs a current along the face, with the crystal's own band velocities and one mean free path for all states. Nothing is fitted. Structures were relaxed in r²SCAN (with rVV10 under a sheet), in cells about 1 nm wide, but for steps and ordered layers. A learned potential first relaxed any defects and roughness, and annealed or melted any cover that was laid at random, which may have ordered. All methods share those structures. Faces and their endings were chosen by their geometry, and not by their energies. drift_lost is 0 for a face that keeps every electron's velocity along it, and 1 for a diffuse one, and it passes 1 where electrons are turned back. One minus it is the specularity that gives a thick film the same resistivity under Fuchs' boundary condition on this crystal's own Fermi surface. That isn't the one that the free-electron formula would fit, nor the share that keeps its wavevector. The added resistivity times the thickness is for one such face on a film that is much thicker than the mean free path, and doesn't depend on that path. Both are means over the current's directions in the face, unless one is named. A point defect's cross-section is the rise in drift_lost over the flat bare face's, times the area for each defect. The atoms are frozen. Left out are roughness on scales beyond the cell, any conduction by surface states or by a covering layer itself, collisions while an electron lingers at the face, and a thin film's own quantised bands. This method missed its lab check. The main method differed from 14 measured rises in resistivity of thin single-crystal films, of 6 elemental metals, by a factor of 1.8 on average (all too low), with a guessed roughness or cover and the other face diffuse. In the one magnet it was over fourfold too low. It differed from 12 measured effects of covering or roughening a face by a factor of 2.0 on average, and on differences between one metal's covers did hardly better than predicting none. Nearly all of those measurements are from one laboratory. No compound has a firm check. Earlier calculations of scattering at faces missed too. For adsorbates in eight small cells, a cutoff of 570 eV, a thicker slab and a denser self-consistent mesh each moved drift_lost by at most 1.5%, four times the summed k-points by at most 3% (but one bare face's by 7%), and a deeper and finer relaxation by at most 6%. Cells 1.5 times as wide moved it by at most 3% for four rough faces and by +13% for an oxidised one, and raised four lone adsorbates' cross-sections by 0 to 23%. A smearing of 0.2 eV can itself change a face's reflections. Quantum wave packets, in tight-binding models fitted to DFT, were run on wide unrelaxed films 4 to 10 nm thick, with a lifetime of 15 fs. Their rise over the bulk's resistivity was the following multiple of this model's for the same finite film: 1.07 to 1.4 for rough Cu(111) and Cu(100), 1.4 to 1.6 for rough Rh(111), 1.6 to 2.4 for rough Mo(100), 0.8 to 0.9 for flat Cu(111), 1.2 to 1.3 for flat Rh(111), and 1.6 to 1.9 for flat Mo(100). On flat Cu(100) they gave a rise of 2 to 4%, where this model gives under 0.5%."], "members": [{"member": "Cu(111)", "r²SCAN": 10.73, "PBEsol": 10.7, "LAK": 10.67}, {"member": "Al(111)", "r²SCAN": 8.61, "PBEsol": 8.18, "LAK": 8.77}, {"member": "Co(0001)"}, {"member": "CoAl(110)"}, {"member": "CoSi2(111), ending in Si that lies 0.77 Å above the next layer, of Co", "r²SCAN": 15.3, "PBEsol": 15.21, "LAK": 15.24}, {"member": "CuAl2(110), ending in Al that lies 1.35 Å above the next layer, of Al (cut 1)", "note": "Its two samples' drift_lost differs by 0.13. Its own record has a doubt.", "r²SCAN": 9.87, "PBEsol": 9.41, "LAK": 10.12}, {"member": "Ir(111)", "note": "Its two samples' drift_lost differs by 0.07.", "r²SCAN": 4.73, "PBEsol": 4.78, "LAK": 4.81, "PBEsol+SOC": 5.1}, {"member": "IrAl(110)", "note": "Its two samples' drift_lost differs by 0.10. Its own record has a doubt."}, {"member": "Mo(110)", "r²SCAN": 7.72, "PBEsol": 7.75, "LAK": 7.99}, {"member": "NiAl(110)"}, {"member": "NiSi(010)", "note": "Sample 2 of the layer is at least partly crystalline: in its most ordered slice of 16 heavy atoms, the strongest Bragg peak off the normal is 0.79 of the way from that of random places to a lattice's. Its two samples' drift_lost differs by 0.16.", "r²SCAN": 19.33, "PBEsol": 19.4, "LAK": 19.29}, {"member": "NiSi2(111), ending in Si that lies 0.78 Å above the next layer, of Ni", "r²SCAN": 22.44, "PBEsol": 21.41, "LAK": 23.41}, {"member": "Rh(111)", "note": "Its two samples' drift_lost differs by 0.06.", "r²SCAN": 4.45, "PBEsol": 4.51, "LAK": 4.51}, {"member": "RhAl(110)", "note": "Its two samples' drift_lost differs by 0.08. Its own record has a doubt."}, {"member": "Ru(0001)", "r²SCAN": 5.7, "PBEsol": 5.71, "LAK": 5.71}, {"member": "RuAl(110)", "r²SCAN": 8.3, "PBEsol": 8.39, "LAK": 8.44}, {"member": "TiSi2(001)", "note": "In this cell the flat bare face is reconstructed, with its outermost atoms 0.16 Å rms off the crystal's period. It may differ in another cell or when warm. Its two samples' drift_lost differs by 0.06.", "r²SCAN": 13.24, "PBEsol": 13.27, "LAK": 13.24}]}]}